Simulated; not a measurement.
{"formula": "Ba2SnO4", "space_group": "I4/mmm", "property": "point defect", "of": {"defect": "Sn on Ba's site"}, "method": {"name": "HSE06 supercell at one k-point, with the atoms held where r²SCAN left them after a search in PBEsol, and corrected for its size", "program": "VASP 6.6.1, with our DFT code for the band gap and the permittivities, and pydefect 0.10.1 for the correction", "known_error": "This sort of defect wasn't checked systematically, but donors' levels deeper than 0.1 eV were 0.3 eV from measured ones on average, and anion vacancies' 0.5 eV."}, "notes": ["Charges from +2 to 0 were calculated, in a supercell of 63 atoms whose images lie 11.1 Å apart. There, at one k-point, VASP relaxed nine defect structures with PBEsol, and then, with r²SCAN, the best at each charge that the defect held. A relaxation stops, often at its first step in the second functional, once it is predicted to gain under 4 meV more in the first or 8 meV in the second, and that gain is counted. One that runs out of steps may have up to 50 meV left. The size correction (after Kumagai and Oba) uses a static permittivity of 12.9 to 19.6 by axis.", "VASP then ran HSE06 on three of the defect's structures and on the perfect cell, with the atoms held. Those are the states that were stable in r²SCAN or might become so, and the hybrid hasn't tested any other charge. The valence-band top is the perfect cell's highest level, moved by r²SCAN's step from its k-point to the true top, and the gap of 4.4 eV is HSE06's by our DFT code. These values leave out spin–orbit coupling, which hardly changes the ground state's gap.", "The remaining notes are on the crystal's structure and ground state.", "The gap in r²SCAN is typically 20 to 30% too narrow, by our tests."], "caution": "Some of these results are doubtful; see the notes after them.", "values": {"host_band_gap_eV": 4.37, "stable_charges": null, "transition_levels": [{"charges": "+2/0", "above_valence_band_eV": null, "below_conduction_band_eV": null}]}, "structure": {"cell": {"a": 4.159, "c": 13.311}, "sites": [["Ba", "4e", 0, 0, 0.3538], ["Sn", "2a", 0, 0, 0], ["O", "4c", 0, 0.5, 0], ["O", "4e", 0, 0, 0.1552]], "relaxed_in": "r²SCAN", "starting_structure": "a measured one from the Crystallography Open Database"}, "ground_state": {"method": "r²SCAN", "program": "our DFT code", "energy_above_hull_meV_per_atom": 0, "magnetic_order": "none"}, "notes_on_the_results": {"notes": ["The study in r²SCAN has these doubts. A separate search, for the crystal's doping limits, found this defect lower, with a formation energy at the valence-band top of −2.49 eV at a charge of +2. So which charges are stable isn't settled, nor is any level or energy that this undercuts. The hybrid ran only on its structures, so a level beside a charge of +2 and 0 isn't settled here either.", "As the Fermi level rises through the gap, the defect's charge seems to go from +2 to 0. (+2/0) isn't settled, and came out 1.51 eV above the valence-band top and 2.86 eV below the conduction-band bottom. It takes more than one electron at once (negative U), and there the charge +1 lies 0.12 eV higher. No negative state was found to be stable in the gap.", "Counting from the valence-band top, the study from r²SCAN's energies, in the same gap, has (+2/0) at 1.52 eV. Not all of that study's levels are settled.", "At a charge of +2, it has 6 O at 2.07 to 2.94 Å, where Ba had 9 O at 2.64 to 2.94 Å, and lies 0.7 Å off the site, and 2 O atoms have moved 0.8 Å towards the defect's site. At a charge of 0, it has 4 O at 2.36 Å, where Ba had 9 O at 2.64 to 2.94 Å, and lies 0.4 Å off the site.", "No run was made at a negative charge, since the search stops where PBEsol shows no level of the defect's own for more electrons, so such a state isn't ruled out.", "Places off the site weren't searched at a charge of +2, and so small an ion may lie lower at one. Only the nearest neighbours are listed, so longer bonds may be left out.", "HSE06 often makes so wide a gap too narrow, by a few tenths of an eV or, in the widest, by over 2 eV, so levels may lie further from one edge or both than is given, and one just inside the true gap may be missed."]}, "run_times": {"this_property": ["Our DFT code, r²SCAN single point (7 atoms, 72 k-points): 4 s on 4 vCPUs (Intel Xeon).", "Our DFT code, HSE06 single point with band energies (7 atoms, 75 k-points, bands at 4 k-points): 42 s on 16 vCPUs (Intel Xeon).", "Our DFT code, r²SCAN single point with band energies (7 atoms, 147 k-points, bands at 4 k-points): 4 s on 4 vCPUs (Intel Xeon).", "Our DFT code, r²SCAN DFPT Γ-point phonons, permittivity and Born charges with their ground state (7 atoms, 72 k-points, 72-point k-mesh for the field's response in a reduced basis): 4.4 min on 4 vCPUs (Intel Xeon).", "pydefect, finite-size charge corrections, 8 runs: 2 to 3 s each on 4 vCPUs, summing to 18 s.", "Its runs, timed or not, include those on the perfect crystal, and the semilocal search for the defect's structures."]}}